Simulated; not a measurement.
{"formula": "PbPdNpSe3", "space_group": "P2_1/m", "property": "relaxed structure and formation energy", "method": {"name": "r²SCAN+rVV10", "program": "dft", "known_error": "On compounds of Pa to Cm in our tests, with or without rVV10, it missed over 50 measured formation enthalpies by 0.07 to 0.08 eV per atom and 147 volumes by 2.2% on average."}, "notes": ["A learned potential took the relaxation's first steps, and DFT finished it. No distortion of lower symmetry was looked for, except any that an order of spins or orbitals brings, so the crystal may be unstable against one.", "The hull is built from a list of measured and predicted phases of these elements, in the same method. Most of those were relaxed by a learned potential and then loosely by DFT, which in a few left the potential's cell as it was.", "In our tests the cohesive energies of 22 transition metals missed by 0.4 eV per atom on average, and a compound carries its elements' errors in proportion.", "In our tests the cohesive energies of Th to Cm missed by up to 1 eV per atom.", "Without spin–orbit coupling, which lowers free atoms of Tl, Pb, Bi and Po, the cohesive energy is too high.", "A label such as Se1 counts that element's sites, in the structure's order.", "Our list of phases has no other structure of this formula, so none was compared.", "A partly filled 5f shell has several states in r²SCAN, and a calculation can end in one that is up to 0.1 eV per atom above the lowest, with another gap and another ranking of the magnetic orders. In our tests, r²SCAN's volumes for metals with moments on uranium, plutonium or americium ran from 6% too small to 15% too large.", "The moments on neptunium are the spins alone, without the orbital moment, which opposes the spin and is usually as large or larger. The real moments on neptunium, and their order, may be quite different, and in many such metals they vanish.", "Neptunium has no stable isotope, so this crystal is radioactive.", "r²SCAN+rVV10 can give a metal moments that are too large, or that the real one lacks, and can choose the wrong order."], "caution": "Some of these results are doubtful; see the notes after them.", "values": {"formation_energy_eV_per_atom": -1.019, "energy_above_hull_meV_per_atom": null, "cohesive_energy_eV_per_atom": 4.45, "band_gap_eV": 0.0, "states_at_fermi_level_per_eV_per_atom": 0.1, "unenhanced_sommerfeld_coefficient_mJ_per_K2_per_mol_of_atoms": 0.22, "density_g_per_cm3": 8.5, "volume_Å3_per_atom": 25.64, "magnetic_order": "antiferromagnetic", "kind_of_order_is_decided_in_this_method": true, "net_moment_μB_per_formula_unit": 0.0, "formation_energy_with_spin_orbit_eV_per_atom": -0.964, "band_gap_with_spin_orbit_eV": 0.0, "states_at_fermi_level_with_spin_orbit_per_eV_per_atom": null, "dimensions_of_bonding": 3, "is_polar": false, "nearest_neighbours_Å": {"Pd–Se": 2.51, "Np–Se": 2.77, "Pb–Pd": 2.94}, "neighbours": {"Pb": "1 Pd at 2.94 Å and 7 Se at 3.05 to 3.36 Å", "Pd": "4 Se (2 at 2.51, 1 at 2.92 and 1 at 3.01 Å), 2 Pd at 2.70 Å and 1 Pb at 2.94 Å", "Np": "6 Se at 2.77 to 2.91 Å [NpSe₆ octahedron, angles 84 to 99°]", "Se1": "2 Np at 2.88 Å, 1 Pd at 2.92 Å and 3 Pb (2 at 3.05 and 1 at 3.36 Å)", "Se2": "3 Np (2 at 2.89 and 1 at 2.91 Å) and 2 Pb at 3.24 Å", "Se3": "3 Pd (2 at 2.51 and 1 at 3.01 Å), 1 Np at 2.77 Å and 2 Pb at 3.17 Å"}, "shortest_distances_of_other_pairs_Å": {"Pd–Np": 3.47}, "lowest_mixture_of_other_formulas": null, "energy_above_that_mixture_meV_per_atom": null}, "structure": {"cell": {"a": 8.427, "b": 4.148, "c": 9.102, "beta": 104.71}, "sites": [["Pb", "2e", 0.1742, 0.25, 0.2387], ["Pd", "2e", 0.1048, 0.25, 0.5394], ["Np", "2e", 0.6775, 0.25, 0.1747], ["Se", "2e", 0.097, 0.25, 0.8584], ["Se", "2e", 0.5666, 0.25, 0.8453], ["Se", "2e", 0.7379, 0.25, 0.4885]], "relaxed_in": "r²SCAN+rVV10", "before_relaxation": {"source": "a calculated one from the Alexandria database", "space_group": "P2_1/m", "cell": {"a": 7.998, "b": 4.119, "c": 9.841, "beta": 103.07}, "sites": [["Pb", "2e", 0.1801, 0.25, 0.3172], ["Pd", "2e", 0.0654, 0.25, 0.6063], ["Np", "2e", 0.6755, 0.25, 0.1568], ["Se", "2e", 0.0905, 0.25, 0.8693], ["Se", "2e", 0.5742, 0.25, 0.8575], ["Se", "2e", 0.7374, 0.25, 0.4464]]}}, "notes_on_the_results": {"notes": ["The values with spin–orbit coupling rest on a further run, with no atom moved and the spins started along c. All the others leave it out. With Pa to Cm we haven't tested the coupling's effect on the formation energy against measurement, and it can differ much between functionals and between programs. The states vary steeply with energy near the Fermi level, so their average can be far from the density at that level itself.", "The states at the Fermi level are averaged over about 0.1 eV. Its bands overlap so little that this average may be what gives it most of them, so they and the Sommerfeld coefficient are only rough.", "The crystal's relaxation moved far from the starting structure.", "Through its 7 Se, Pb shares faces with 2 Pb, edges with 2 Pb, 3 Pd and 4 Np, and corners with 3 Pd and 6 Np. Through its 4 Se, Pd shares edges with 3 Pb, 2 Pd and 2 Np, and corners with 3 Pb, 2 Pd (Pd–Se–Pd 112°) and 1 Np. Through its 6 Se, Np shares edges with 4 Pb, 2 Pd and 4 Np, and corners with 6 Pb and 1 Pd.", "The crystal's strongest bonds, judged by their lengths, formed layers before its relaxation, and now form a three-dimensional network. A bond that joins them, Pb–Se, has shortened from 3.55 to 3.24 Å.", "The formation energy is relative to fcc Pb, fcc Pd (ferromagnetic in r²SCAN+rVV10, unlike the real metal; the moments lower that metal by about 10 meV per Pd atom), α-Np and trigonal Se.", "In its magnetic order, a distortion strains the crystal by up to 0.2% and shifts atoms by up to 0.01 Å, which is averaged out in the structure that is given. Before that averaging, Np has 6 Se at 2.77 to 2.91 Å.", "Any gap is under 0.05 eV, as the valence and conduction bands touch or nearly do. DFT can miss strong correlation in the 5f bands of neptunium, so the real states at the Fermi level may be quite different.", "With spin–orbit coupling any gap is at most 0.03 eV.", "Its bands, in r²SCAN+rVV10, touch or overlap only slightly, and that functional can close a real gap."]}, "run_times": {"relaxation_and_ground_state": ["The learned potential PET-OMat, first guess at the structure, which DFT may not use (12 atoms): 11 s on 4 vCPUs (AMD EPYC).", "r²SCAN+rVV10 single point (12 atoms, 30 k-points, spin-polarised): 4.6 min on 4 vCPUs (Intel Xeon).", "r²SCAN+rVV10 single point, 21 runs (spin-polarised, light settings): from 37 s (12 atoms, 128 k-points) to 24 min (24 atoms, 60 k-points) on 16 vCPUs, summing to 71 min.", "r²SCAN+rVV10 single point, 3 runs (48 atoms, spin-polarised): from 61 min (32 k-points, light settings) to 4.7 h (75 k-points) on 32 vCPUs (Intel Xeon), summing to 7.5 h.", "r²SCAN+rVV10 relaxation, 4 runs (12 atoms, spin-polarised): from 4.5 min (140 k-points, 7 steps) to 25 min (120 k-points, 25 steps) on 16 vCPUs, summing to 42 min.", "r²SCAN+rVV10 relaxation, 2 runs (24 atoms, spin-polarised): 51 min (150 k-points, 2 steps) and 96 min (72 k-points, 10 steps) on 32 vCPUs (Intel Xeon).", "r²SCAN+rVV10 single point, with its SCF unconverged, 3 runs (48 atoms, spin-polarised): from 23 min (32 k-points, light settings) to 3.0 h (75 k-points) on 16 vCPUs (Intel Xeon), summing to 4.4 h.", "r²SCAN+rVV10 relaxation, with its SCF unconverged, 4 runs (spin-polarised): from 5.3 min (24 atoms, 72 k-points) to 2.1 h (48 atoms, 36 k-points) on 16 vCPUs, summing to 3.9 h.", "r²SCAN+rVV10 relaxation, out of memory (48 atoms, 36 k-points, spin-polarised): 12 s on 32 vCPUs (Intel Xeon).", "r²SCAN+rVV10 single point with band energies, with its SCF unconverged, 5 runs (24 atoms, 150 k-points, spin-polarised): from 11 min (bands at 203 k-points) to 25 min (bands at 16 k-points) on 16 vCPUs, summing to 90 min.", "r²SCAN+rVV10 single point with band energies, 4 runs (24 atoms, 150 k-points, spin-polarised): from 26 min (bands at 75 k-points) to 44 min (bands at 203 k-points) on 32 vCPUs (Intel Xeon), summing to 2.3 h.", "r²SCAN+rVV10 single point with density of states (24 atoms, 36 k-points, 288-point k-mesh for the density of states, spin-polarised): 12 min on 16 vCPUs (AMD EPYC).", "r²SCAN+rVV10+SOC single point with density of states, with its SCF unconverged (24 atoms, 36 k-points, 288-point k-mesh for the density of states): 60 min on 16 vCPUs (Intel Xeon).", "r²SCAN+rVV10+SOC single point with density of states (24 atoms, 36 k-points, 288-point k-mesh for the density of states): 2.4 h on 32 vCPUs (Intel Xeon).", "r²SCAN+rVV10+SOC single point with band energies, with its SCF unconverged (24 atoms, 36 k-points, bands at 15 k-points): 60 min on 16 vCPUs (Intel Xeon).", "r²SCAN+rVV10+SOC single point with band energies (24 atoms, 36 k-points, bands at 15 k-points): 96 min on 32 vCPUs (Intel Xeon).", "Together these used 744 vCPU-hours."]}}